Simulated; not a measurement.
{"formula": "Ba3InRu2O9", "space_group": "P6_3/mmc", "property": "pair of antisites", "of": {"defect": "In and Ru on each other's sites", "charge": 0}, "method": {"name": "r²SCAN supercell, relaxed in a fixed cell", "program": "dft", "known_error": "It wasn't checked against measurement; in our tests larger cells changed it by up to 0.52 eV, and may change it by more where the two atoms aren't neighbours or leave their sites."}, "notes": ["Two nearby atoms of unlike elements, from among Ba, In and Ru, were exchanged in an antiferromagnetic supercell of 90 atoms that repeats every 10.1 Å, and all atoms were relaxed in the fixed cell.", "Only the neutral defect was calculated, though in a crystal with a gap a charged one may cost less.", "An element's sites are numbered in the order in which the structure lists them.", "The remaining notes are on the crystal's structure and ground state.", "r²SCAN can choose the wrong magnetic order, or give one to a crystal that really has none."], "caution": "The crystal's structure or ground state is in some doubt; see the notes after the results.", "values": {"energy_to_exchange_two_nearby_atoms_eV": 0.99}, "structure": {"cell": {"a": 5.855, "c": 14.258}, "sites": [["Ba", "2b", 0, 0, 0.25], ["Ba", "4f", "1/3", "2/3", 0.0926], ["In", "2a", 0, 0, 0], ["Ru", "4f", "1/3", "2/3", 0.6603], ["O", "6h", 0.5117, 0.0234, 0.25], ["O", "12k", 0.1721, 0.3442, 0.5865]], "relaxed_in": "r²SCAN", "starting_structure": "a measured one from the Crystallography Open Database"}, "ground_state": {"method": "r²SCAN", "program": "dft", "energy_above_hull_meV_per_atom": 0, "magnetic_order": "antiferromagnetic"}, "notes_on_the_results": {"notes": ["The cheapest pair is In–Ru (4.08 Å), whose exchange takes 0.99 eV.", "The mean distance to the atoms that were nearest to each site goes from 2.14 to 2.00 Å with Ru on In's site (6 O) and from 1.99 to 2.14 Å with In on Ru's site (6 O, which end at 2.04 to 2.24 Å).", "The exchanged atoms' moments: Ru −1.0 μB, against −1.4 on its own site. Each is counted in a sphere whose size follows the atom's shortest bond, so part of a change can come from that. The crystal's gap in r²SCAN is 0.64 eV, and the swap leaves no level deep in it, and no free electrons or holes. Its empty levels lie down to about 0.1 eV under the conduction band.", "A learned potential (PET-OMat) gave DFT its first guess, and found no other low minimum by pushing the atoms around this pair, leaving aside any in which it goes back. Further pairs were relaxed only with that potential, which puts Ba1–In (3.56 Å), Ba2–In (3.63 Å), Ba1–Ru (3.61 Å) and 2 more higher, though it can misrank them.", "The remaining notes are on the crystal's structure and ground state.", "Without a U, the gap in r²SCAN of a compound with moments on an open d shell can be several times too narrow.", "The ground state leaves out spin–orbit coupling, which is strong on Ru, and can change or remove the moments, and with them the order and any gap."]}, "run_times": {"this_property": ["The learned potential PET-OMat, relaxations of a supercell with an antisite pair (90 atoms, 6 defect positions): 86 s on 16 vCPUs (Intel Xeon).", "r²SCAN relaxation in a fixed cell, 2 runs (90 atoms, 18 k-points, spin-polarised): 2.0 min (5 steps) and 8.4 min (9 steps) on 16 vCPUs.", "r²SCAN single point, 2 runs (90 atoms, spin-polarised): 2.0 min (18 k-points) and 7.2 min (48 k-points) on 16 vCPUs.", "r²SCAN single point, 2 runs (30 atoms, spin-polarised): 45 s (54 k-points) and 98 s (144 k-points) on 4 vCPUs (Intel Xeon 6975P-C).", "Together these used 5.8 vCPU-hours.", "Its runs, timed or not, include those on the perfect crystal."]}}